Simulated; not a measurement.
{"formula": "Sn3P4", "space_group": "R-3m", "property": "plasma frequency and Fermi velocity", "method": {"name": "r²SCAN+rVV10", "program": "The DFT code and BoltzTraP2 26.3.1", "known_error": "In our tests on 28 metals, its plasma frequencies missed the measured ones by 13% in the median and were mostly too high, most of all in the magnets Fe and FeSn, at 1.7 and 2.6 times the measured."}, "notes": ["BoltzTraP2 interpolated the bands from 140 irreducible k-points. The sums over the Fermi surface are at 300 K, without spin–orbit coupling. The plasma frequency is Drude's, unscreened. All electrons are taken to have one mean free path λ, which isn't calculated. Correlations that make electrons heavier are left out."], "structure": {"cell": {"a": 4.074, "c": 34.93}, "sites": [["Sn", "3a", 0, 0, 0], ["Sn", "6c", 0, 0, 0.1336], ["P", "6c", 0, 0, 0.3709], ["P", "6c", 0, 0, 0.4323]], "relaxed_in": "r²SCAN+rVV10", "starting_structure": "a calculated one from the Alexandria database"}, "values": {"plasma_frequency_eV": 2.5, "rms_fermi_velocity_1e5_m_per_s": 5.13, "resistivity_times_mean_free_path_1e-16_ohm_m2": 42.8, "lowest_plasma_frequency_eV": 2.44, "highest_plasma_frequency_eV": 2.6, "resistivity_times_mean_free_path_along_best_axis_1e-16_ohm_m2": 38.6, "resistivity_times_mean_free_path_along_worst_axis_1e-16_ohm_m2": 45.2}, "ground_state": {"method": "r²SCAN+rVV10", "program": "dft", "energy_above_hull_meV_per_atom": 94, "magnetic_order": "none"}, "notes_on_the_results": {"notes": ["The plasma frequency is 2.44 eV in the ab plane and 2.60 along c, with a root mean square of 2.50. On their own k-mesh, these sums have 0.22 states per eV and atom at the Fermi level.", "The resistivity times λ is 45.2 × 10⁻¹⁶ Ω m² in the ab plane and 38.6 along c, with a harmonic mean of 42.8."]}, "run_times": {"this_property": ["r²SCAN+rVV10 single point with band energies (7 atoms, 338 k-points, bands at 66 k-points): 23 s on 4 vCPUs (Intel Xeon).", "r²SCAN+rVV10 single point with band energies, 2 runs (7 atoms, 338 k-points): 6 s (bands at 140 k-points) and 24 s (bands at 320 k-points) on 16 vCPUs.", "BoltzTraP2, band interpolation and Boltzmann transport, 2 runs (7 atoms, 4 bands): 5 s (66 irreducible k-points) and 5 s (140 irreducible k-points) on 4 vCPUs (AMD EPYC).", "Together these used 10 vCPU-minutes."]}}